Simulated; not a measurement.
{"formula": "Cd(BF4)F", "space_group": "C2/c", "property": "phonon spectrum", "method": {"name": "harmonic phonons by finite displacements in r²SCAN", "program": "Our DFT code for the forces and phonopy 4.13 for the interpolation, with our own scripts for the force constants and sums", "known_error": "In our tests of r²SCAN, 11 of 136 crystals with a measured structure had an imaginary mode, and in 7 crystals whose lowest mode was at 20i to 73i cm⁻¹, VASP's lay within 9 cm⁻¹ of it."}, "notes": ["The LO–TO splitting is from Born charges and ε∞ found by perturbation theory in our DFT code with r²SCAN.", "The optical frequencies at Γ are without the shift of the longitudinal modes.", "The zone's boundary is listed only where a wave doubles the cell.", "A negative frequency is an imaginary one.", "Wavevectors q are in the reciprocal axes of the conventional cell.", "The remaining notes are on the crystal's structure and ground state.", "The gap of a halide in r²SCAN is typically 25 to 35% too narrow, by our tests."], "caution": "Some of these results are doubtful; see the notes after them.", "values": {"has_imaginary_modes": true, "most_imaginary_frequency_cm-1": -21, "most_imaginary_at": "q = (0, 0, 1/3)", "highest_frequency_cm-1": 1160, "optical_frequencies_at_gamma_cm-1": [29, 35, 39, 52, 64, 66, 72, 90, 109, 111, 124, 129, 132, 151, 166, 183, 209, 216, 300, 335, 336, 363, 370, 479, 510, 514, 526, 526, 527, 529, 539, 785, 787, 997, 1021, 1030, 1038, 1059, 1081], "highest_longitudinal_frequency_at_gamma_cm-1": 1160, "frequencies_at_zone_boundary_cm-1": {"q = (0, 0, 1/2)": [-6, -6, 31, 31, 52, 52, 66, 66, 72, 72, 100, 100, 116, 116, 129, 129, 161, 161, 208, 208, 250, 250, 335, 335, 367, 367, 510, 510, 521, 521, 526, 526, 536, 536, 786, 786, 1022, 1022, 1039, 1039, 1096, 1096], "q = (1/2, 1/2, 0)": [15, 16, 37, 40, 53, 56, 58, 60, 62, 75, 103, 104, 114, 124, 134, 137, 144, 190, 192, 215, 216, 302, 334, 337, 367, 368, 476, 510, 512, 525, 526, 530, 534, 540, 785, 786, 1008, 1022, 1043, 1045, 1058, 1148], "q = (1, 0, 1/2)": [22, 22, 40, 40, 62, 62, 66, 66, 81, 81, 100, 100, 116, 116, 125, 125, 161, 161, 203, 203, 253, 253, 336, 336, 368, 368, 500, 500, 513, 513, 531, 531, 539, 539, 784, 784, 1019, 1019, 1052, 1052, 1090, 1090], "q = (1, 0, 0)": [25, 31, 34, 42, 50, 50, 52, 58, 64, 71, 92, 112, 125, 126, 128, 132, 151, 172, 181, 209, 217, 303, 332, 340, 367, 372, 476, 512, 512, 525, 526, 529, 534, 540, 784, 784, 1004, 1021, 1063, 1066, 1080, 1087], "q = (1/2, 1/2, 1/2)": [34, 39, 41, 46, 47, 61, 67, 70, 76, 81, 92, 98, 114, 114, 127, 131, 161, 167, 205, 206, 249, 252, 334, 337, 366, 369, 500, 507, 512, 514, 527, 527, 541, 542, 784, 786, 1010, 1022, 1036, 1050, 1088, 1112]}, "dispersion_cm-1": {"(ζ, 0, 0)": {"ζ = 0": [0, 0, 0, 29, 35, 40, 52, 64, 66, 72, 90, 109, 124, 129, 132, 145, 153, 166, 183, 209, 254, 300, 335, 336, 363, 370, 479, 510, 514, 526, 526, 527, 529, 539, 785, 787, 997, 1021, 1030, 1038, 1081, 1160], "ζ = 1/2*": [-25, 22, 35, 46, 46, 54, 57, 60, 64, 74, 103, 104, 111, 124, 125, 149, 158, 171, 198, 214, 220, 301, 334, 337, 366, 368, 477, 510, 511, 525, 528, 528, 532, 542, 783, 787, 1006, 1029, 1042, 1050, 1066, 1133], "ζ = 1": [25, 31, 34, 42, 50, 50, 52, 58, 64, 71, 92, 112, 125, 126, 128, 132, 151, 172, 181, 209, 217, 303, 332, 340, 367, 372, 476, 512, 512, 525, 526, 529, 534, 540, 784, 784, 1004, 1021, 1063, 1066, 1080, 1087]}, "(0, ζ, 0)": {"ζ = 0": [0, 0, 0, 29, 35, 39, 52, 64, 66, 72, 90, 111, 116, 127, 129, 132, 151, 183, 203, 209, 215, 309, 335, 336, 363, 373, 479, 510, 514, 526, 526, 527, 529, 539, 786, 787, 997, 1021, 1030, 1059, 1081, 1129], "ζ = 5/12*": [-25, 8, 30, 36, 43, 43, 57, 59, 62, 76, 106, 114, 114, 121, 126, 142, 147, 184, 191, 205, 215, 306, 334, 338, 365, 372, 477, 511, 512, 527, 527, 530, 533, 534, 785, 786, 998, 1031, 1035, 1067, 1078, 1113], "ζ = 1/2*": [-24, 15, 31, 36, 45, 49, 57, 58, 64, 76, 108, 112, 115, 121, 125, 142, 147, 184, 187, 205, 215, 305, 333, 338, 366, 372, 477, 511, 511, 527, 527, 530, 532, 535, 785, 786, 999, 1034, 1035, 1071, 1078, 1107], "ζ = 1": [25, 31, 34, 42, 50, 50, 52, 58, 64, 71, 92, 112, 125, 126, 128, 132, 151, 172, 181, 209, 217, 303, 332, 340, 367, 372, 476, 512, 512, 525, 526, 529, 534, 540, 784, 784, 1004, 1021, 1063, 1066, 1080, 1087]}, "(0, 0, ζ)": {"ζ = 0": [0, 0, 0, 29, 35, 39, 52, 64, 66, 81, 90, 109, 124, 124, 129, 132, 156, 166, 183, 209, 225, 300, 335, 336, 363, 370, 479, 510, 514, 526, 527, 528, 539, 554, 785, 787, 1021, 1030, 1033, 1038, 1081, 1111], "ζ = 1/4*": [-21, 19, 29, 37, 43, 47, 52, 63, 66, 84, 88, 108, 118, 122, 129, 131, 157, 164, 192, 217, 223, 284, 335, 336, 364, 369, 492, 510, 513, 525, 527, 530, 538, 546, 785, 787, 1020, 1027, 1036, 1040, 1085, 1107], "ζ = 1/3": [-21, 23, 30, 35, 45, 53, 57, 64, 67, 84, 89, 108, 114, 120, 129, 131, 158, 163, 197, 216, 230, 273, 335, 336, 365, 368, 500, 510, 514, 526, 526, 530, 538, 540, 785, 786, 1021, 1025, 1037, 1040, 1089, 1104], "ζ = 1/2": [-6, -6, 31, 31, 52, 52, 66, 66, 72, 72, 100, 100, 116, 116, 129, 129, 161, 161, 208, 208, 250, 250, 335, 335, 367, 367, 510, 510, 521, 521, 526, 526, 536, 536, 786, 786, 1022, 1022, 1039, 1039, 1096, 1096]}}, "density_of_states": {"bin_width_cm-1": 100, "percent_of_modes": [25, 19, 7, 10, 2, 17, 0, 5, 0, 0, 12, 2], "percent_imaginary": 0.9}, "mean_frequency_cm-1": null, "zero_point_energy_meV_per_atom": null, "vibrational_entropy_J_per_K_mol_atoms": null, "isochoric_heat_capacity_J_per_K_mol_atoms": null}, "structure": {"cell": {"a": 7.99, "b": 7.319, "c": 7.918, "beta": 120.42}, "sites": [["Cd", "4a", 0, 0, 0], ["B", "4e", 0, 0.4082, 0.25], ["F", "4e", 0, 0.9098, 0.25], ["F", "8f", 0.0219, 0.2977, 0.4053], ["F", "8f", 0.1642, 0.4815, 0.8158]], "relaxed_in": "r²SCAN", "starting_structure": "a calculated one from the Alexandria database"}, "ground_state": {"method": "r²SCAN", "program": "our DFT code", "energy_above_hull_meV_per_atom": 47, "magnetic_order": "none"}, "notes_on_the_results": {"notes": ["The force constants are from frozen waves at 6 distinct wavevectors, on a superlattice that is at least 10 Å across. One more wave was calculated, where the interpolation was imaginary.", "There are imaginary modes at 2 of the 7 wavevectors that were calculated. The lowest calculated mode is 21i cm⁻¹ at q = (0, 0, 1/3). It has 90% of its kinetic energy on F. F moves furthest. So the crystal would probably distort at 0 K, unless zero-point motion prevents it. Heat can make such a structure stable, which harmonic phonons can't show.", "The sums over the modes don't count as values, since they need every mode to be real. With every imaginary mode, which is 0.9% of all, taken as a real one of the same size, the sums over the zone give a mean frequency of 379 cm⁻¹, a zero-point energy of 70.4 meV per atom, and at 298 K an entropy of 27.6 and a heat capacity of 18.4 J/(K·mol of atoms). The lowest gap in the spectrum runs from 309 to 332 cm⁻¹.", "The dispersion's lines are in the reciprocal axes of the conventional cell, and run from Γ up to the wave that doubles the primitive cell. A point with * is interpolated, which is least sure for the lowest branches, and can make a real mode imaginary. At ζ = 0 the longitudinal modes have their shift for that direction. A mode with * that lies below the lowest calculated one may be the interpolation's own error. Here the interpolation may well make the lowest modes too soft."]}, "run_times": {"this_property": ["Our DFT code, r²SCAN single point, 28 runs (14 atoms): from 13 s (63 k-points) to 34 s (72 k-points) on 4 vCPUs (Intel Xeon), summing to 12 min.", "Our DFT code, r²SCAN single point, 102 runs: from 6 s (28 atoms, 36 k-points) to 46 s (42 atoms, 21 k-points) on 16 vCPUs, summing to 28 min.", "Our DFT code, r²SCAN DFPT permittivity and Born charges with their ground state (14 atoms, 63 k-points, further k-points of its own for the field's response): 18 s on 16 vCPUs (Intel Xeon).", "phonopy, phonon spectrum and thermal properties from given force constants (14 atoms): 4 s on 4 vCPUs (AMD EPYC).", "phonopy, phonon density of states from given force constants (14 atoms): 3 s on 4 vCPUs (AMD EPYC).", "phonopy, phonon dispersion from given force constants (14 atoms): 1 s on 4 vCPUs (AMD EPYC).", "Together these used 8.3 vCPU-hours."]}}